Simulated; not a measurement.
{"formula": "BaLa2TiO5", "space_group": "Immm", "property": "a calculation that gave no result", "of": {"calculation": "the spins' linear response", "settings": {"transition": "Néel", "functional": "r2SCAN"}}, "method": {"name": "the spins' linear response, for the crystal as relaxed in r²SCAN+U (U = 1.4 eV on Ti)", "program": "dft"}, "notes": ["The remaining notes are on the crystal's structure and ground state.", "r²SCAN+U can choose the wrong magnetic order, or give one to a crystal that really has none.", "A U can give moments to a compound with one d electron that really has none, as it does the metal SrVO₃, and VO₂, whose ions really pair."], "caution": "The crystal's structure or ground state is in some doubt; see the notes after the results.", "structure": {"cell": {"a": 4.016, "b": 6.085, "c": 11.538}, "sites": [["Ba", "2a", 0, 0, 0], ["La", "4j", 0.5, 0, 0.2878], ["Ti", "2c", 0.5, 0.5, 0], ["O", "2d", 0.5, 0, 0.5], ["O", "8l", 0, 0.2321, 0.3679]], "relaxed_in": "r²SCAN+U (U = 1.4 eV on Ti)", "starting_structure": "a calculated one from the Open Quantum Materials Database"}, "ground_state": {"method": "r²SCAN+U", "program": "dft", "energy_above_hull_meV_per_atom": 42, "magnetic_order": "antiferromagnetic"}, "notes_on_the_results": {"notes": ["The calculation in r²SCAN gave no ordering temperature. The response leaves out the U with which the crystal was relaxed. The response couldn't be completed, as happens where a moment dies on the finer mesh or the state is unstable, so there are no values.", "The remaining notes are on the crystal's structure and ground state.", "The lowest calculated mixture of competing phases rests on the fitted energy of Ti, with which that metal's compounds are usually off by 0.1 eV for each of its atoms, and seldom by over 0.3. Alloys and other metal-rich compounds of Ti are left out in r²SCAN+U, and one of them might lower the mixture.", "The crystal comes out as a metal with its U, which suits insulators: a U favours moments, and an order of charges or orbitals that would open a gap can be missed."]}, "run_times": {"this_calculation": ["r²SCAN single point (18 atoms, 63 k-points, spin-polarised, light settings): 13 s on 16 vCPUs (AMD EPYC).", "r²SCAN single point with exchange couplings, stopped by an error (18 atoms, 360 k-points, spin-polarised): 21 min on 16 vCPUs (AMD EPYC).", "Together these used 5.7 vCPU-hours."]}}